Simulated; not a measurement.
{"formula": "MnF2", "space_group": "P4_2/nmc", "property": "altermagnetism and spin splitting", "method": {"name": "r²SCAN+U (U = 1.7 eV on Mn)", "program": "dft", "known_error": "Its classing of a given order agreed with a second analysis for all 137 antiferromagnets in our tests, so it is as sure as the calculated order and structure."}, "notes": ["The remaining notes are on the crystal's structure and ground state.", "In our tests on five chlorides and bromides, the gap in r²SCAN with a U was up to 1.5 eV too narrow. We have tested no fluoride, whose gap may be several eV too narrow.", "r²SCAN+U can choose the wrong magnetic order, or give one to a crystal that really has none."], "caution": "The crystal's structure or ground state is in some doubt; see the notes after the results.", "structure": {"origin_choice": 2, "cell": {"a": 3.662, "c": 5.238}, "sites": [["Mn", "2a", 0.75, 0.25, 0.75], ["F", "4d", 0.25, 0.25, 0.0369]], "relaxed_in": "r²SCAN+U (U = 1.7 eV on Mn)", "starting_structure": "a calculated one from the Open Quantum Materials Database"}, "values": {"is_altermagnet": false, "largest_spin_moment_within_a_sphere_μB": 4.31}, "measured": ["Measured on MnF2 (rutile, P42/mnm): ordered moment 5 μB (for Mn).", "Measured on MnF2 (rutile, P42/mnm): ordered moment 4.98 μB (for Mn, extrapolated to 0 K)."], "ground_state": {"method": "r²SCAN+U", "program": "dft", "energy_above_hull_meV_per_atom": 25, "magnetic_order": "antiferromagnetic"}, "notes_on_the_results": {"notes": ["In the calculated order, spins are opposed in all of the Mn–Mn pairs at 3.66 Å and in half at 3.68 Å. The real crystal's pattern can be another.", "It isn't an altermagnet, since a translation takes one spin's atoms to the other's, which makes the two spins' bands the same at every k-point. None of the orders that were searched is one.", "The remaining notes are on the crystal's structure and ground state.", "The crystal lies 25 meV per atom above another structure of this formula, a measured one (COD 9007535) in space group P4_2/mnm."]}}